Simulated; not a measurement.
{"formula": "LuScS2Br2", "space_group": "Pmm2", "property": "electric field gradients and quadrupole couplings", "method": {"name": "r²SCAN+rVV10", "program": "dft", "known_error": "In our tests on 74 crystals, 83 quadrupole couplings of various elements lay typically 10% from the measured ones, and within 25% four times in five, though small ones can be far off."}, "notes": ["The gradients are for atoms at rest. Vzz is the tensor's principal value of largest size. A coupling is the size of eQVzz/h, for the isotope's tabulated quadrupole moment Q (Stone, IAEA, INDC(NDS)-0833, 2021). A site's number counts its element's sites in the structure's order.", "Spin–orbit coupling is left out, which can move the gradients at and beside Lu. In our tests it moved some heavy elements' by next to nothing, and Bi's in Bi₂Se₃ by over half.", "The remaining notes are on the crystal's structure and ground state.", "The gap in r²SCAN+rVV10 is typically 20 to 30% too narrow, by our tests."], "values": {"sites": {"Lu": {"Vzz_1e21_V_per_m2": -0.53, "asymmetry": 0.75, "isotope": "175Lu", "quadrupole_coupling_size_MHz": 44.5, "highest_NQR_line_MHz": 8.96}, "Sc": {"Vzz_1e21_V_per_m2": -0.76, "asymmetry": 0.71, "isotope": "45Sc", "quadrupole_coupling_size_MHz": 4.02, "highest_NQR_line_MHz": 0.815}, "S1": {"Vzz_1e21_V_per_m2": 1.08, "asymmetry": 0.32, "isotope": "33S", "quadrupole_coupling_size_MHz": 1.81, "highest_NQR_line_MHz": 0.92}, "S2": {"Vzz_1e21_V_per_m2": 2.7, "asymmetry": 0.22, "isotope": "33S", "quadrupole_coupling_size_MHz": 4.53, "highest_NQR_line_MHz": 2.28}, "Br1": {"Vzz_1e21_V_per_m2": -11.7, "asymmetry": 0.42, "Vzz_axis": "along b", "isotope": "79Br", "quadrupole_coupling_size_MHz": 87.1, "highest_NQR_line_MHz": 44.8}, "Br2": {"Vzz_1e21_V_per_m2": -8.89, "asymmetry": 0.02, "Vzz_axis": "along b", "isotope": "79Br", "quadrupole_coupling_size_MHz": 66.3, "highest_NQR_line_MHz": 33.2}}}, "structure": {"cell": {"a": 3.84, "b": 5.181, "c": 7.977}, "sites": [["Lu", "1a", 0, 0, 0], ["Sc", "1d", 0.5, 0.5, 0.2643], ["S", "1b", 0, 0.5, 0.0465], ["S", "1c", 0.5, 0, 0.2309], ["Br", "1b", 0, 0.5, 0.4954], ["Br", "1c", 0.5, 0, 0.7559]], "relaxed_in": "r²SCAN+rVV10", "starting_structure": "a calculated one from the Open Quantum Materials Database"}, "ground_state": {"method": "r²SCAN+rVV10", "program": "dft", "energy_above_hull_meV_per_atom": 8, "magnetic_order": "none"}, "notes_on_the_results": {"notes": ["By Löwdin's projections, Br1's p orbital along the axis of Vzz holds 1.87 electrons, and the two across it 1.77 each on average; Br2's p orbital along the axis of Vzz holds 1.83 electrons, and the two across it 1.76 each on average. These counts move charge from anions to cations, so they compare only between sites with like neighbours, and to about 0.03 electron. In our tests an imbalance of under 0.2 electron followed the gradient poorly."]}, "run_times": {"this_property": ["r²SCAN+rVV10 single point with electric field gradients (6 atoms, 240 k-points): 18 s on 4 vCPUs (Intel Xeon).", "r²SCAN+rVV10 single point (6 atoms, 240 k-points): 17 s on 4 vCPUs (Intel Xeon).", "Together these used 2.3 vCPU-minutes."]}}